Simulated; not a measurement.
{"formula": "AgZn2Ga8", "space_group": "P-1", "property": "orbital make-up of the electronic states", "method": {"name": "r²SCAN, with Löwdin's projections of the states", "program": "our DFT code", "known_error": "In our tests on 61 crystals, our DFT code and VASP agreed within 0.05 eV on a centre and 1 point on a share nine times in ten, but another choice of orbitals often changes a share by 10 to 60% of itself, and typically moves a centre by 0.1 eV, or by 0.3 for an early metal's d and 0.7 for a metal's p."}, "notes": ["Our DFT code projects the states on free atoms' orbitals, made orthogonal by Löwdin's method, and our own script averages over energy, so counts and shares are approximate.", "A shell's centre is the mean energy of the middle 80% of its filled states, over all its element's atoms, and its marks are the means around their 10% and 90% points. Its count includes its share of the bonds, so a formally empty shell has one too.", "In our tests against measurement (in arXiv:1505.05245 and arXiv:2007.11150), r²SCAN put the d states of Zn and Cd 1.6 to 3.2 eV too high.", "Energies are from the Fermi level, and states are counted down to −12 eV, or −17 for Zn 3d, Ga 4s and Ga 4p. A shell may have gaps between its marks, so its centre is a mean and needn't be a level. Weight in a distant band can pull a mark far out, and the centre too.", "Densities of states are of both spins, and are converged to about 5%, except beside narrow peaks and in dips. Those at the Fermi level are averaged over about 0.1 eV, so beside a steep edge they take in its tail.", "The rest of the states lies in shells that aren't named, such as most elements' outer s, or in no orbital, as between the atoms. Most metals' empty p shells aren't projected on, so their neighbours' counts and shares take in part of that weight."], "caution": "The crystal's structure or ground state is in some doubt; see the notes after the results.", "structure": {"cell": {"a": 4.115, "b": 6.203, "c": 8.334, "alpha": 108.34, "beta": 96.01, "gamma": 102.86}, "sites": [["Ag", "1a", 0, 0, 0], ["Zn", "2i", 0.3002, 0.1565, 0.5189], ["Ga", "2i", 0.0722, 0.7374, 0.2277], ["Ga", "2i", 0.3003, 0.4095, 0.3208], ["Ga", "2i", 0.2968, 0.9062, 0.7205], ["Ga", "2i", 0.395, 0.6722, 0.9566]], "relaxed_in": "r²SCAN", "starting_structure": "a calculated one from the Alexandria database"}, "values": {"filled_shells": {"Ag 4d": {"electrons_per_atom": 9.7, "centre_eV": -5.51, "lower_mark_eV": -6.6, "upper_mark_eV": -4.1}, "Zn 3d": {"electrons_per_atom": 9.9, "centre_eV": -7.88, "lower_mark_eV": -8.3, "upper_mark_eV": -7.4}, "Ga 4s": {"electrons_per_atom": 1.2, "centre_eV": -5.92, "lower_mark_eV": -10.0, "upper_mark_eV": -1.4}, "Ga 4p": {"electrons_per_atom": 2.1, "centre_eV": -4.0, "lower_mark_eV": -8.9, "upper_mark_eV": -0.7}}, "states_at_the_fermi_level_per_eV_per_atom": 0.31, "mean_states_per_eV_per_atom_in_ranges_from_the_fermi_level": {"−1.5 to 0 eV": 0.33, "−0.3 to 0 eV": 0.32, "0 to 0.3 eV": 0.3, "0 to 1.5 eV": 0.32}, "shares_at_the_fermi_level_percent": {"Ga 4p": 67, "Ga 4s": 21, "Ag 4d": 2, "Zn 3d": 1, "the rest": 10}, "states_at_the_fermi_level_per_eV_per_atom_of_its_element": {"Ag 4d": 0.06, "Zn 3d": 0.013, "Ga 4s": 0.088, "Ga 4p": 0.29}}, "ground_state": {"method": "r²SCAN", "program": "our DFT code", "energy_above_hull_meV_per_atom": 99, "magnetic_order": "none"}, "notes_on_the_results": {"notes": ["Within 1.5 eV of the Fermi level the density of states, per eV and atom and averaged over about 0.1 eV, is highest (0.35) at the lower end of that range. Within 1.5 eV of the Fermi level it is lowest (0.29) at +0.30 eV.", "The remaining notes are on the crystal's structure and ground state.", "The crystal's relaxation moved far from the starting structure.", "Started from a learned potential's guess instead, DFT relaxes the crystal into another form, with space group P-1 and 18.10 Å³ per atom, which is 10 meV per atom lower, and which the energy above the hull doesn't count."]}, "run_times": {"this_property": ["Our DFT code, r²SCAN single point with density of states (11 atoms, 270 k-points, 1,836-point k-mesh for the density of states): 74 s on 16 vCPUs (AMD EPYC)."]}}